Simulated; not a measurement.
{"series": "recombinative desorption, as the reaction changes (crystal: Si; face: (001)-2×1; cover of the other sites: H; site: the two atoms of one dimer; a guest atom: with one Sb atom in the nearest like top site that isn't bonded to the site)", "what_changes": "the reaction", "about": "These values are gathered from the members' own records, and the series may have further members that aren't given here. A pair of members is compared in the methods that have both. The methods disagree on it if two put it in opposite orders, each by more than any stated margin, and it's otherwise too close to tell if one is within that margin. Signs are counted likewise. A percentage is null where the mean size is within the margin. Agreement between methods doesn't show that they're right.", "quantities": [{"quantity": "the barrier from the lowest earlier minimum on the surface to the saddle, in eV", "methods_and_checks": ["Plane-wave PAW DFT on slabs in the DFT code, with no zero-point terms. A learned potential proposed the structures, r²SCAN+rVV10 converged them, and any other method is a single point on those. This sort of step missed our check against measurements. Against 6 measured barriers to the desorption of H₂ from Si, Ge and diamond, and of HCl and HBr from Ge, with zero-point terms added and the lowest of our mechanisms for each, r²SCAN+rVV10 was off by 0.33 eV on average (15% of their mean size), and too high in 4. On the same structures the error was 0.34 eV (15%) in HSE06-D3(BJ), 0.43 eV (19%) in rev-vdW-DF2, 0.49 eV (21%) in RPBE. Of 8 differences over 0.3 eV between those cases, r²SCAN+rVV10 had the right sign in 8, and was off by 0.63 eV (39%) on average. Most of the references rest on desorption peaks with an assumed prefactor, and are uncertain by about 15%. The largest misses, on diamond, are each for one mechanism. RPBE has no dispersion term, so can put a state that dispersion binds, as it does a large adsorbed molecule, far too high. The methods' agreement is therefore also counted without it."], "members": [{"member": "Cl* + H* → HCl(g), at the two atoms of one dimer (Si–Cl and Si–H)", "note": "Its own record lists a doubt. Its saddle is very loose, or another motion's.", "r²SCAN+rVV10": 2.81, "HSE06-D3(BJ)": 2.72, "rev-vdW-DF2": 2.57, "RPBE": 2.53}, {"member": "H* + H* → H₂(g), at the two atoms of one dimer (Si–H and Si–H)", "r²SCAN+rVV10": 2.68, "HSE06-D3(BJ)": 2.64, "rev-vdW-DF2": 2.51, "RPBE": 2.53}], "agreement": {"margin": 0.03, "all methods but RPBE": {"on_each_member's_sign": {"agree": 2, "disagree": 0}, "on_each_pair's_order": {"agree": 1, "disagree": 0}}, "all methods": {"on_each_member's_sign": {"agree": 2, "disagree": 0}, "on_each_pair's_order": {"agree": 0, "disagree": 0, "too_close_to_tell": 1}}, "HSE06-D3(BJ) against r²SCAN+rVV10": {"on_each_member's_sign": {"agree": 2, "disagree": 0}, "on_each_pair's_order": {"agree": 1, "disagree": 0}, "mean_difference": -0.065, "mean_absolute_difference_as_percent_of_the_mean_size": 2.4, "mean_absolute_difference_in_changes_between_members_as_percent_of_their_mean_size": 38.5}, "rev-vdW-DF2 against r²SCAN+rVV10": {"on_each_member's_sign": {"agree": 2, "disagree": 0}, "on_each_pair's_order": {"agree": 1, "disagree": 0}, "mean_difference": -0.205, "mean_absolute_difference_as_percent_of_the_mean_size": 7.5, "mean_absolute_difference_in_changes_between_members_as_percent_of_their_mean_size": 53.8}, "RPBE against r²SCAN+rVV10": {"on_each_member's_sign": {"agree": 2, "disagree": 0}, "on_each_pair's_order": {"agree": 0, "disagree": 0, "too_close_to_tell": 1}, "mean_difference": -0.215, "mean_absolute_difference_as_percent_of_the_mean_size": 7.8, "mean_absolute_difference_in_changes_between_members_as_percent_of_their_mean_size": 100.0}}}, {"quantity": "the largest rise on the whole way from the reactants to the products, any desorption included, in eV", "methods_and_checks": ["Plane-wave PAW DFT on slabs in the DFT code, with no zero-point terms. A learned potential proposed the structures, r²SCAN+rVV10 converged them, and any other method is a single point on those. This sort of step missed our check against measurements. Against 6 measured barriers to the desorption of H₂ from Si, Ge and diamond, and of HCl and HBr from Ge, with zero-point terms added and the lowest of our mechanisms for each, r²SCAN+rVV10 was off by 0.33 eV on average (15% of their mean size), and too high in 4. On the same structures the error was 0.34 eV (15%) in HSE06-D3(BJ), 0.43 eV (19%) in rev-vdW-DF2, 0.49 eV (21%) in RPBE. Of 8 differences over 0.3 eV between those cases, r²SCAN+rVV10 had the right sign in 8, and was off by 0.63 eV (39%) on average. Most of the references rest on desorption peaks with an assumed prefactor, and are uncertain by about 15%. The largest misses, on diamond, are each for one mechanism. RPBE has no dispersion term, so can put a state that dispersion binds, as it does a large adsorbed molecule, far too high. The methods' agreement is therefore also counted without it."], "members": [{"member": "Cl* + H* → HCl(g), at the two atoms of one dimer (Si–Cl and Si–H)", "note": "Its own record lists a doubt.", "r²SCAN+rVV10": 3.07, "HSE06-D3(BJ)": 3.03, "rev-vdW-DF2": 2.82, "RPBE": 2.54}, {"member": "H* + H* → H₂(g), at the two atoms of one dimer (Si–H and Si–H)", "r²SCAN+rVV10": 2.68, "HSE06-D3(BJ)": 2.64, "rev-vdW-DF2": 2.51, "RPBE": 2.53}], "agreement": {"margin": 0.03, "all methods but RPBE": {"on_each_member's_sign": {"agree": 2, "disagree": 0}, "on_each_pair's_order": {"agree": 1, "disagree": 0}}, "all methods": {"on_each_member's_sign": {"agree": 2, "disagree": 0}, "on_each_pair's_order": {"agree": 0, "disagree": 0, "too_close_to_tell": 1}}, "HSE06-D3(BJ) against r²SCAN+rVV10": {"on_each_member's_sign": {"agree": 2, "disagree": 0}, "on_each_pair's_order": {"agree": 1, "disagree": 0}, "mean_difference": -0.04, "mean_absolute_difference_as_percent_of_the_mean_size": 1.4, "mean_absolute_difference_in_changes_between_members_as_percent_of_their_mean_size": 0.0}, "rev-vdW-DF2 against r²SCAN+rVV10": {"on_each_member's_sign": {"agree": 2, "disagree": 0}, "on_each_pair's_order": {"agree": 1, "disagree": 0}, "mean_difference": -0.21, "mean_absolute_difference_as_percent_of_the_mean_size": 7.3, "mean_absolute_difference_in_changes_between_members_as_percent_of_their_mean_size": 20.5}, "RPBE against r²SCAN+rVV10": {"on_each_member's_sign": {"agree": 2, "disagree": 0}, "on_each_pair's_order": {"agree": 0, "disagree": 0, "too_close_to_tell": 1}, "mean_difference": -0.34, "mean_absolute_difference_as_percent_of_the_mean_size": 11.8, "mean_absolute_difference_in_changes_between_members_as_percent_of_their_mean_size": 97.4}}}, {"quantity": "the reaction energy, in eV", "methods_and_checks": ["Plane-wave PAW DFT on slabs in the DFT code, with no zero-point terms. A learned potential proposed the structures, r²SCAN+rVV10 converged them, and any other method is a single point on those. This sort of step missed our check against measurements. Against 6 measured barriers to the desorption of H₂ from Si, Ge and diamond, and of HCl and HBr from Ge, with zero-point terms added and the lowest of our mechanisms for each, r²SCAN+rVV10 was off by 0.33 eV on average (15% of their mean size), and too high in 4. On the same structures the error was 0.34 eV (15%) in HSE06-D3(BJ), 0.43 eV (19%) in rev-vdW-DF2, 0.49 eV (21%) in RPBE. Of 8 differences over 0.3 eV between those cases, r²SCAN+rVV10 had the right sign in 8, and was off by 0.63 eV (39%) on average. Most of the references rest on desorption peaks with an assumed prefactor, and are uncertain by about 15%. The largest misses, on diamond, are each for one mechanism. RPBE has no dispersion term, so can put a state that dispersion binds, as it does a large adsorbed molecule, far too high. The methods' agreement is therefore also counted without it."], "members": [{"member": "Cl* + H* → HCl(g), at the two atoms of one dimer (Si–Cl and Si–H)", "note": "Its own record lists a doubt.", "r²SCAN+rVV10": 3.07, "HSE06-D3(BJ)": 3.03, "rev-vdW-DF2": 2.82, "RPBE": 2.49}, {"member": "H* + H* → H₂(g), at the two atoms of one dimer (Si–H and Si–H)", "r²SCAN+rVV10": 2.22, "HSE06-D3(BJ)": 2.2, "rev-vdW-DF2": 1.96, "RPBE": 1.83}], "agreement": {"margin": 0.03, "all methods but RPBE": {"on_each_member's_sign": {"agree": 2, "disagree": 0}, "on_each_pair's_order": {"agree": 1, "disagree": 0}}, "all methods": {"on_each_member's_sign": {"agree": 2, "disagree": 0}, "on_each_pair's_order": {"agree": 1, "disagree": 0}}, "HSE06-D3(BJ) against r²SCAN+rVV10": {"on_each_member's_sign": {"agree": 2, "disagree": 0}, "on_each_pair's_order": {"agree": 1, "disagree": 0}, "mean_difference": -0.03, "mean_absolute_difference_as_percent_of_the_mean_size": 1.1, "mean_absolute_difference_in_changes_between_members_as_percent_of_their_mean_size": 2.4}, "rev-vdW-DF2 against r²SCAN+rVV10": {"on_each_member's_sign": {"agree": 2, "disagree": 0}, "on_each_pair's_order": {"agree": 1, "disagree": 0}, "mean_difference": -0.255, "mean_absolute_difference_as_percent_of_the_mean_size": 9.6, "mean_absolute_difference_in_changes_between_members_as_percent_of_their_mean_size": 1.2}, "RPBE against r²SCAN+rVV10": {"on_each_member's_sign": {"agree": 2, "disagree": 0}, "on_each_pair's_order": {"agree": 1, "disagree": 0}, "mean_difference": -0.485, "mean_absolute_difference_as_percent_of_the_mean_size": 18.3, "mean_absolute_difference_in_changes_between_members_as_percent_of_their_mean_size": 22.4}}}]}